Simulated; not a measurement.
{"material": "amorphous SiO₂/largely crystalline HfO₂ with an oxide layer of 50% Ca and 50% La, at 3.6×10¹⁴ cations/cm²", "family": "thinner and thicker dipole layers between amorphous silica and largely crystalline hafnia", "design": {"dopant": "Ca", "codopant": "La", "share": 50, "cations": 4}, "added_cations_1e14_per_cm2": {"Ca": 1.81, "La": 1.81}, "method": "Learned potentials made this structure. NEP89 quenched the two films, and PET-MAD relaxed them, and then, with every mass set to 25 u, melted the middle of the stack at 5000 K, held it at 3200 K for 4.5 ps, cooled it to 1400 K in 9 ps and then to 100 K, and relaxed it. r²SCAN at 500 eV (PAW, Γ point, dipole correction) then relaxed it for up to 12 steps, towards 0.12 eV/Å. Atoms tagged 0 stayed where the potentials put them, and those tagged 2 moved as one body. The undoped stacks' and crystalline oxides' values were calculated beforehand in the DFT code, with the same PAW files. A threshold shift is the vacuum step of a blank, which is the same stack with a layer of HfO₂, less this stack's. The blank's layer has as many cations as this one. What HSE06 adds to the blank is taken from a blank with eight. No cell was tested for whether bonds still join the silica to the hafnia.", "check_against_measurements": "At this dose the method failed its check. With La, Al and Y, mean shifts from the blank were 0.165 V off, where predicting no shift gives 0.166, though the three came out in the measured order. From the stack with no layer, which wasn't the check's zero, they were 0.05 V off. The measured values were interpolated or scaled from other doses, and the other elements and quantities are unchecked at this one. No measured shift was compared for Ca. Measured with La alone, in other stacks: −55 mV for each 10¹⁴/cm² (Suarez-Segovia et al., IEEE Electron Device Letters), and −0.35 V from a cap of unknown dose (Sato et al., VLSI Symposium 2008).", "limits": "There is no silicon channel, gate metal or fixed charge, and the layer was put at the interface by hand. The potentials have no explicit long-range electrostatics. PET-MAD's energies favour large dipoles more than r²SCAN's do, so it probably exaggerates differences between layers. The slab's free faces can set its gap. The melt's height is fixed by an assumed volume for each oxide, which the added thickness mostly repeats.", "note": "This is one small glass. Its step scatters from glass to glass by 0.6 to 1.2 V, depending on the layer, so only the mean of many is a prediction. A state's shares are as the DFT code divides it among the atoms, and another division would give other shares.", "zero_of_the_shifts": "The blank only adds HfO₂ to HfO₂, which should shift nothing, yet its vacuum step lies 0.21 ± 0.05 V from that of the stack with no layer, for an unknown cause. So the zero of these shifts is unsure by about that much, and those from the blank were mostly more negative than the measured ones.", "threshold_shift_of_all_cells_V": {"mean": -0.35, "standard_error": 0.078, "cells": 127, "mean_from_the_stack_with_no_layer": -0.136}, "r2SCAN": {"vacuum_step_hafnia_less_silica_eV": -0.968, "slab_gap_eV": 4.479, "highest_filled_state_shares": {"O": 0.94, "Si": 0.0, "Hf": 0.05, "Ca": 0.0, "La": 0.01}, "lowest_empty_state_shares": {"O": 0.4, "Si": 0.0, "Hf": 0.6, "Ca": 0.0, "La": 0.0}, "threshold_shift_V": -0.647, "largest_force_left_eV_per_angstrom": 0.076, "dopants": {"Ca": {"effective_coordination_number": 4.92, "oxygen_bond_angstrom": 2.417, "share_of_its_oxygens_on_Si": 0.9, "share_of_its_oxygens_on_Hf": 0.4}, "La": {"effective_coordination_number": 5.61, "oxygen_bond_angstrom": 2.43, "share_of_its_oxygens_on_Si": 0.73, "share_of_its_oxygens_on_Hf": 0.45}}, "Si_O_Si_bridges": 42, "oxygens_on_one_Si": 12, "O_O_bonds": 0}, "structure_from_the_learned_potentials": {"cell_angstrom": [10.5, 10.5, 27.0], "elements": "O O Si O O O O Si O O O Si O O O Si O Si Si O O O O O O O Si O Si Si O O O Si O O Si O Si O Si O O O O Si O O Si O Si O O O O Si O O Si O O Si Si O O Si Si O Si Si O O O O Hf O O O O O O O O O Hf Hf O Hf Hf O O Hf O Hf O O O Hf O Hf Hf O O O O O O Hf Hf O O O Hf Hf O O Hf O Hf O O Hf O O O Hf O O O O Hf Hf O Hf O O O Hf O O O O Hf Hf Ca O O Ca O La O La O", "tags": "100010011000011001001011001001101010111110011001111100111000010011110011221211122212221211122112112121212221221112121211222212211112221121112121111111111", "positions_angstrom": [[6.144, 8.541, 9.644], [10.329, 9.98, 5.246], [3.38, 1.358, 5.949], [6.757, 5.049, 8.143], [0.653, 9.449, 9.788], [6.169, 8.656, 5.446], [4.841, 9.188, 7.628], [3.294, 8.661, 11.334], [4.329, 9.878, 11.69], [3.032, 5.545, 5.021], [8.821, 7.913, 5.322], [7.364, 7.682, 5.989], [7.902, 3.769, 6.174], [8.184, 7.324, 10.249], [2.66, 2.382, 9.891], [0.332, 0.782, 6.064], [10.494, 8.426, 7.354], [3.985, 2.182, 9.01], [10.331, 9.633, 8.443], [9.469, 2.91, 8.17], [6.698, 0.344, 11.968], [4.723, 3.605, 8.77], [4.705, 6.505, 8.525], [5.009, 1.19, 9.85], [10.488, 4.592, 6.466], [1.016, 7.548, 5.055], [10.118, 3.766, 9.477], [3.54, 8.05, 5.683], [9.413, 3.357, 6.609], [4.101, 9.63, 14.66], [5.668, 5.346, 10.676], [0.295, 0.471, 7.668], [0.243, 2.85, 10.647], [10.304, 8.426, 5.724], [2.93, 8.524, 14.62], [1.853, 0.997, 5.629], [0.305, 8.93, 11.293], [3.558, 0.54, 14.136], [3.316, 1.885, 13.297], [10.308, 7.747, 14.261], [1.817, 2.951, 11.175], [9.912, 2.078, 5.742], [6.963, 6.157, 5.686], [4.63, 2.031, 12.296], [0.855, 4.674, 8.926], [3.625, 4.202, 5.787], [1.872, 6.428, 7.186], [3.793, 7.321, 12.095], [7.694, 8.365, 9.072], [3.45, 8.477, 9.728], [5.431, 5.079, 9.117], [0.105, 7.248, 11.159], [3.558, 1.579, 7.556], [3.666, 2.724, 5.097], [8.782, 6.134, 12.582], [4.737, 8.103, 8.823], [1.819, 8.935, 11.941], [4.324, 0.111, 5.482], [2.386, 6.914, 5.703], [5.187, 4.408, 6.154], [7.48, 7.823, 7.589], [9.261, 6.339, 11.018], [4.714, 9.126, 6.027], [2.556, 3.998, 7.01], [7.763, 8.244, 13.693], [8.881, 7.098, 13.926], [5.264, 0.755, 11.415], [2.354, 4.353, 11.728], [6.7, 4.818, 6.532], [1.29, 4.928, 7.422], [8.448, 9.383, 16.055], [8.736, 9.592, 8.936], [6.409, 5.431, 21.915], [1.159, 8.185, 20.154], [2.982, 3.263, 16.314], [1.151, 5.458, 19.963], [1.319, 6.947, 16.25], [1.144, 4.307, 16.137], [1.573, 1.864, 16.816], [4.663, 8.187, 20.143], [4.662, 0.212, 19.958], [6.41, 0.181, 21.91], [5.872, 6.238, 13.863], [2.907, 5.433, 21.909], [9.912, 9.305, 20.452], [8.158, 1.468, 21.547], [8.405, 6.54, 15.403], [8.158, 6.717, 21.545], [0.926, 0.304, 17.881], [9.73, 1.919, 14.717], [9.805, 6.727, 17.816], [4.659, 1.47, 21.541], [4.658, 2.936, 20.152], [4.837, 0.276, 17.931], [6.415, 4.307, 18.362], [9.909, 7.87, 21.979], [2.929, 6.812, 18.209], [8.01, 0.171, 17.638], [6.407, 7.872, 21.966], [4.741, 5.741, 17.786], [4.659, 6.722, 21.536], [5.527, 9.039, 14.199], [6.407, 2.622, 21.976], [6.487, 1.563, 18.316], [1.155, 2.933, 20.151], [9.906, 5.428, 21.915], [8.165, 8.182, 20.154], [10.024, 8.159, 16.422], [9.904, 4.052, 20.445], [9.906, 2.62, 21.972], [4.5, 7.108, 16.25], [10.024, 4.245, 18.287], [8.223, 5.403, 17.787], [2.906, 4.053, 20.445], [9.832, 9.456, 18.287], [2.912, 7.872, 21.966], [2.832, 8.238, 16.749], [9.912, 0.18, 21.924], [10.083, 2.888, 16.32], [2.905, 4.277, 18.179], [2.906, 2.621, 21.972], [2.912, 9.305, 20.441], [8.165, 0.206, 19.967], [4.66, 5.457, 19.959], [2.884, 9.773, 18.32], [1.157, 1.469, 21.544], [2.914, 0.181, 21.908], [3.339, 3.162, 14.287], [4.304, 9.763, 16.275], [6.387, 9.5, 18.258], [6.325, 2.859, 16.812], [6.409, 4.053, 20.446], [8.156, 2.929, 20.152], [1.156, 6.719, 21.543], [9.67, 1.429, 17.671], [9.713, 9.68, 12.128], [8.156, 5.456, 19.963], [1.174, 5.584, 17.801], [4.82, 4.349, 16.322], [4.403, 1.907, 16.853], [1.154, 0.21, 19.963], [8.174, 3.85, 16.456], [6.416, 9.305, 20.441], [6.346, 7.384, 15.339], [1.806, 7.03, 13.503], [1.991, 1.817, 12.369], [7.206, 1.228, 15.95], [4.44, 4.763, 12.463], [1.084, 9.481, 16.414], [8.361, 0.246, 13.851], [6.646, 6.61, 17.323], [6.159, 7.781, 12.084], [9.218, 4.929, 10.231]]}, "structure_after_r2SCAN": {"cell_angstrom": [10.5, 10.5, 27.0], "elements": "O O Si O O O O Si O O O Si O O O Si O Si Si O O O O O O O Si O Si Si O O O Si O O Si O Si O Si O O O O Si O O Si O Si O O O O Si O O Si O O Si Si O O Si Si O Si Si O O O O Hf O O O O O O O O O Hf Hf O Hf Hf O O Hf O Hf O O O Hf O Hf Hf O O O O O O Hf Hf O O O Hf Hf O O Hf O Hf O O Hf O O O Hf O O O O Hf Hf O Hf O O O Hf O O O O Hf Hf Ca O O Ca O La O La O", "tags": "100010011000011001001011001001101010111110011001111100111000010011110011221211122212221211122112112121212221221112121211222212211112221121112121111111111", "positions_angstrom": [[6.132, 8.529, 9.654], [10.329, 9.98, 5.246], [3.38, 1.358, 5.949], [6.757, 5.049, 8.143], [0.66, 9.384, 9.767], [6.169, 8.656, 5.446], [4.841, 9.188, 7.628], [3.268, 8.531, 11.21], [4.356, 9.691, 11.553], [3.032, 5.545, 5.021], [8.821, 7.913, 5.322], [7.364, 7.682, 5.989], [7.902, 3.769, 6.174], [8.176, 7.267, 10.166], [2.677, 2.419, 9.907], [0.332, 0.782, 6.064], [10.494, 8.426, 7.354], [3.986, 2.179, 9.009], [10.331, 9.633, 8.443], [9.469, 2.91, 8.17], [6.712, 0.269, 11.856], [4.723, 3.605, 8.77], [4.738, 6.48, 8.604], [4.991, 1.158, 9.823], [10.488, 4.592, 6.466], [1.016, 7.548, 5.055], [10.151, 3.715, 9.443], [3.54, 8.05, 5.683], [9.413, 3.357, 6.609], [3.896, 9.003, 14.518], [5.68, 5.149, 10.722], [0.295, 0.471, 7.668], [0.237, 2.831, 10.656], [10.304, 8.426, 5.724], [2.813, 7.797, 14.462], [1.853, 0.997, 5.629], [0.314, 8.761, 11.23], [3.327, -0.105, 13.902], [3.167, 1.354, 13.24], [10.283, 7.232, 14.112], [1.794, 2.82, 11.224], [9.912, 2.078, 5.742], [6.963, 6.157, 5.686], [4.531, 1.703, 12.34], [0.909, 4.62, 8.931], [3.625, 4.202, 5.787], [1.872, 6.428, 7.186], [3.723, 7.13, 11.848], [7.677, 8.378, 9.07], [3.371, 8.452, 9.594], [5.448, 5.036, 9.137], [0.121, 7.07, 11.027], [3.558, 1.579, 7.556], [3.666, 2.724, 5.097], [8.735, 5.821, 12.353], [4.739, 8.096, 8.816], [1.811, 8.776, 11.879], [4.324, 0.111, 5.482], [2.386, 6.914, 5.703], [5.187, 4.408, 6.154], [7.48, 7.823, 7.589], [9.23, 6.228, 10.858], [4.714, 9.126, 6.027], [2.556, 3.998, 7.01], [7.714, 7.825, 13.563], [8.834, 6.67, 13.76], [5.249, 0.57, 11.338], [2.317, 4.167, 11.944], [6.7, 4.818, 6.532], [1.29, 4.928, 7.422], [8.029, 8.438, 16.097], [8.731, 9.598, 8.935], [6.222, 4.634, 21.823], [0.972, 7.388, 20.062], [2.798, 2.532, 16.328], [0.964, 4.66, 19.871], [1.111, 6.232, 16.197], [0.973, 3.577, 16.105], [1.403, 1.117, 16.786], [4.476, 7.39, 20.051], [4.475, -0.585, 19.866], [6.223, -0.616, 21.818], [5.826, 5.777, 13.804], [2.72, 4.636, 21.817], [9.725, 8.508, 20.36], [7.971, 0.671, 21.456], [8.364, 5.974, 15.164], [7.971, 5.92, 21.453], [0.749, -0.479, 17.779], [9.619, 1.328, 14.618], [9.619, 5.938, 17.708], [4.472, 0.673, 21.449], [4.471, 2.139, 20.06], [4.629, -0.485, 17.846], [6.238, 3.553, 18.278], [9.722, 7.073, 21.888], [2.795, 6.03, 18.033], [7.813, -0.615, 17.566], [6.22, 7.075, 21.875], [4.647, 5.063, 17.666], [4.472, 5.925, 21.444], [5.389, 8.525, 14.123], [6.22, 1.825, 21.884], [6.317, 0.781, 18.237], [0.968, 2.136, 20.06], [9.719, 4.631, 21.823], [7.978, 7.385, 20.062], [9.834, 7.395, 16.33], [9.718, 3.255, 20.353], [9.719, 1.823, 21.88], [4.486, 6.571, 16.24], [9.847, 3.456, 18.218], [8.067, 4.607, 17.752], [2.719, 3.256, 20.353], [9.649, 8.668, 18.178], [2.726, 7.074, 21.874], [2.661, 7.498, 16.586], [9.726, -0.618, 21.832], [9.931, 2.167, 16.293], [2.709, 3.499, 18.148], [2.72, 1.824, 21.88], [2.725, 8.507, 20.349], [7.978, -0.591, 19.875], [4.473, 4.66, 19.867], [2.702, 8.958, 18.226], [0.97, 0.671, 21.452], [2.727, -0.617, 21.817], [3.163, 2.528, 14.326], [3.984, 9.186, 16.13], [6.148, 8.723, 18.158], [6.153, 2.104, 16.755], [6.222, 3.256, 20.354], [7.969, 2.132, 20.06], [0.969, 5.922, 21.452], [9.488, 0.62, 17.537], [9.656, 9.405, 12.047], [7.97, 4.659, 19.871], [1.012, 4.852, 17.722], [4.651, 3.666, 16.25], [4.245, 1.207, 16.835], [0.968, -0.587, 19.871], [8.006, 3.109, 16.378], [6.229, 8.508, 20.349], [6.354, 6.924, 15.335], [1.73, 6.47, 13.014], [1.911, 1.516, 12.228], [7.071, 0.493, 15.883], [4.565, 4.188, 12.622], [0.885, 8.757, 16.286], [8.201, -0.177, 13.686], [6.592, 5.857, 17.183], [6.068, 7.265, 12.009], [9.166, 4.866, 10.02]]}, "run_times": ["melt and quench of 2 cells with the learned potential PET-MAD, 64 runs (153 atoms): 2,078 to 5,791 s each on 4 vCPUs (AMD EPYC, Intel Xeon).", "r²SCAN relaxation, 127 runs (153 atoms): 92 to 796 s each on 16 vCPUs (AMD EPYC, Intel Xeon).", "HSE06 single point, 4 runs (153 atoms): 467 to 1,190 s each on 16 vCPUs (AMD EPYC, Intel Xeon)."]}